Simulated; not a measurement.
{"formula": "YCuZnIn", "space_group": "F-43m", "property": "optical response and colour of a metal", "method": {"name": "r²SCAN", "program": "dft", "known_error": "In our tests on 21 metals, its reflectance near 633 nm missed the measured one by 4 percentage points in the median, but by 19 to 28 in copper, TiN and AuAl₂, and in an earlier test by 38 in VN."}, "notes": ["The spectrum is that of independent particles, without local fields or spin–orbit coupling. The free electrons' damping isn't calculated, but taken as 0.1 eV. The transitions between bands are smeared by 0.1 eV, and their lifetimes, which would smooth peaks and dips, are left out.", "A reflectance is a flat surface's at normal incidence, and the colour is that of its mirror reflection in daylight. They and ε are means over polarisations. The film is free-standing and has that mean ε, and the sunlight is AM1.5G. The sphere is far smaller than the wavelength, and a value for a range is a mean over photon energy.", "r²SCAN puts the filled d bands of Cu too high, so any transitions from them begin too low, in a true metal by some tenths of an eV.", "The lowest plasmon is taken as the first energy at which ε₁ rises through zero with an ε₂ under 2, or under 5 if that zero is sharp. The strongest peak of energy loss can lie far higher. Over 8 eV ε₁ often grazes zero, so the plasmon can be many eV wide, and another zero could have counted. Its energy hasn't been tested against measurement."], "values": {"unscreened_plasma_energy_of_free_electrons_eV": 5.82, "lowest_plasmon_eV": 13.14, "interband_onset_eV": 0.39, "reflectance_percent": {"450 nm": 57, "550 nm": 62, "633 nm": 61, "650 nm": 61}, "permittivity_at_633_nm": {"ε1": 0.69, "ε2": 34}, "interband_ε2": {"0.5 eV": 2.1, "0.75 eV": 5.0, "1 eV": 6.7, "1.25 eV": 8.9, "1.5 eV": 17, "2 eV": 33, "3 eV": 13, "5 eV": 8.5}, "colour_CIELAB": {"L*": 83, "a*": 0, "b*": 5, "C*": 5}, "sunlight_absorbed_by_an_opaque_piece_percent": 42, "daylight_through_a_10_nm_film_percent": 17, "absorption_of_a_small_sphere_in_water_um2_per_um3": {"400 to 700 nm": 14, "700 to 1350 nm": 5.9}, "mean_interband_ε2_from_800_to_2500_nm": 7.8}, "structure": {"cell": {"a": 6.686}, "sites": [["Y", "4a", 0, 0, 0], ["Cu", "4c", 0.25, 0.25, 0.25], ["Zn", "4d", 0.75, 0.75, 0.75], ["In", "4b", 0.5, 0.5, 0.5]], "relaxed_in": "r²SCAN", "starting_structure": "a calculated one from the Open Quantum Materials Database"}, "ground_state": {"method": "r²SCAN", "program": "dft", "energy_above_hull_meV_per_atom": 93, "magnetic_order": "none"}, "notes_on_the_results": {"notes": ["The mean ε₁ first rises through zero at 1.12 eV, but with an ε₂ of 10 that is too damped to count as a plasmon. The lowest zero that is sharp, or has little loss, is the plasmon at 13.14 eV.", "Up to 8 eV, the mean ε₂ of the transitions between bands has a local peak of 34 at 1.8 eV. It first reaches 1 at 0.39 eV. A clear window, in which it stays under 1 just above the plasmon, is looked for only where the plasmon lies under 5 eV.", "Between 0.5 and 5 eV, a small sphere of it in water absorbs with its most prominent peak at 1.07 eV, where its cross-section for each volume is 11 μm² per μm³ and ε is −2.7 + 10i. By 5 eV that cross-section has risen further, to 63. The sphere's plasmon needs ε₁ near −3.5 and a small ε₂."]}, "run_times": {"this_property": ["r²SCAN single point with independent-particle optics (4 atoms, 9×9×9 k-mesh, 56 bands, k·p interpolation between the k-points): 24 s on 4 vCPUs (AMD EPYC)."]}}